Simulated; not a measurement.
{"formula": "Cs3PaTe4", "space_group": "Cmmm", "property": "spin–orbit splittings at the band edges", "method": {"name": "r²SCAN with spin–orbit coupling", "program": "dft", "known_error": "In our tests on 11 semiconductors with no atom heavier than tellurium, r²SCAN's split-off energies were typically 5% under the measured ones (in Carrier and Wei, arXiv:cond-mat/0403409), while its gaps are usually too narrow, and its spin splittings have had only one test against measurement (Sakano et al., arXiv:1205.3005)."}, "notes": ["The bands, and so the gap, were made self-consistent with spin–orbit coupling, with no atom moved.", "The crystal has an inversion, which with time reversal keeps every level twofold, so no band's spins are split.", "Coordinates of k are in the reciprocal axes of the conventional cell.", "The remaining notes are on the crystal's structure and ground state.", "Few compounds of Pa have been made, so a missing competing phase is likelier than usual.", "The ground state's two gaps alone don't show whether spin–orbit coupling has inverted the bands.", "Without spin–orbit coupling, a narrow gap in r²SCAN+rVV10 of a compound of Sb, Te, Hg or Tl can be too wide as well as too narrow.", "With spin–orbit coupling a gap in r²SCAN+rVV10 is usually too narrow, unless the bands are inverted, so it needn't be nearer the real one than the gap without."], "caution": "Some of these results are doubtful; see the notes after them.", "values": {"r²SCAN_gap_without_the_coupling_eV": 0.8, "r²SCAN_gap_with_the_coupling_eV": 0.55, "valence_top_at": "zone-boundary point k = (0, 1, 0)", "conduction_bottom_at": "near k = (0.5, 0.17, 0.5)", "valence_spin_splitting_meV": 0, "valence_spin_splitting_coefficient_α_eV_Å": 0, "conduction_spin_splitting_meV": 0, "conduction_spin_splitting_coefficient_α_eV_Å": 0}, "structure": {"cell": {"a": 10.778, "b": 14.625, "c": 4.716}, "sites": [["Cs", "2a", 0, 0, 0], ["Cs", "4f", 0.25, 0.25, 0.5], ["Pa", "2b", 0.5, 0, 0], ["Te", "4h", 0.3108, 0, 0.5], ["Te", "4i", 0, 0.3008, 0]], "relaxed_in": "r²SCAN+rVV10", "starting_structure": "a calculated one from the Alexandria database"}, "ground_state": {"method": "r²SCAN+rVV10", "program": "dft", "energy_above_hull_meV_per_atom": 49, "magnetic_order": "none"}, "notes_on_the_results": {"notes": ["In so narrow a gap the coupling may have inverted the bands, which this calculation doesn't check.", "Without the coupling, the conduction edge at the zone-boundary point k = (0.5, 0.5, 0.5) has three levels within 214 meV. With it, the second pair of levels there lies 394 meV higher than the first, and the third 606 meV higher. The closest fit to one threefold level has a split-off energy of 474 meV. That doesn't count as a value, since they may be unrelated f levels of Pa.", "Without the coupling, the valence edge isn't a threefold level that lies clear of the other bands, so it gets no split-off energy.", "The remaining notes are on the crystal's structure and ground state.", "Another structure of this formula, one built by analogy with a form of Na₃PaTe₄, in space group P2/c, lies 46 meV per atom below the crystal."]}, "run_times": {"this_property": ["r²SCAN single point, 2 runs (8 atoms): 13 s (32 k-points) and 21 s (120 k-points) on 4 vCPUs (Intel Xeon).", "r²SCAN single point with band energies (8 atoms, 72 k-points, bands at 86 k-points): 15 s on 16 vCPUs (Intel Xeon).", "r²SCAN single point with band energies, 2 runs (8 atoms, 72 k-points): 18 s (bands at 18 k-points) and 23 s (bands at 29 k-points) on 4 vCPUs (Intel Xeon).", "r²SCAN+SOC single point with band energies (8 atoms, 40 k-points, with a search for the band edges over many further k-points): 14 s on 16 vCPUs (Intel Xeon).", "Together these used 13 vCPU-minutes."]}}